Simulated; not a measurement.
{"material": "amorphous ZnSnO₃", "defect": "Mg in place of Zn", "method": "These results are calculated by density functional theory, in the hybrid HSE06 unless a key names another functional. The film is modelled by 6 periodic cells, with no surface, which were chosen from 8 for a low energy and a wide gap. First the learned potential PET-MAD-S 1.6 quenched them from the melt at about 60 K/ps, with springs to keep hot anions from pairing. r²SCAN then aged each by keeping whichever of over 100 local disturbances lowered it, and r²SCAN+rVV10 relaxed it to zero stress. Plain r²SCAN then relaxed its atoms once more. Each site is a random Zn atom of a cell. The film only relaxes about the defect, and isn't melted or annealed with it, so an impurity that was there during growth may be bonded otherwise. Our plane-wave PAW DFT code relaxed each charge at fixed volume and spin, first in r²SCAN (500 eV) from distorted starts and from the neighbouring charges' structures, and then in HSE06 (450 eV) from the best of those, at the k-point (¼, ¼, ¼), with Γ too for the band edges. Spin–orbit coupling and zero-point motion are left out. Charged cells have Kumagai and Oba's correction, and vertical levels that of Gake et al., both in our own code, with the film's dielectric constants from perturbation theory in r²SCAN, at Γ in one to three of its cells.", "known_error": "In our tests, mostly on vacancies, H and main-group guests in oxides and nitrides, a site's thermodynamic level in HSE06 moved by 0.05 eV in VASP at the same structures (root mean square), by 0.2 in a cell four times as large, and by 0.2 with 60% more starts, which moved a mean of six sites by 0.1. Most hardly moved, and a few by 1 eV or more. Those starts moved HSE06's vertical levels by 0.4 eV, and formation energies in both HSE06 and r²SCAN by 0.2, apart from two sites in Si₃N₄. Where we compared them, HSE06's gaps of such cells lay from about 1.5 eV under measured ones (SiO₂ and AlN) to about 1 over (Nb₂O₅), so whether a level near an edge is in a real film's gap isn't settled.", "check_against_measurements": "In HSE06, eleven vertical levels in amorphous oxides were 0.9 eV from measured absorption, photoemission and detrapping energies (root mean square), which misses our bar of 0.6, though an absorption also has the attraction that these leave out. The error in a change was 1.2 eV, against 2.1 for predicting none. HSE06's thermodynamic levels in two silicate glasses failed against redox potentials in melts: under 80% of pairs were in order, and changes were worse than predicting none. A melt compensates each charge and these cells don't, and the errors follow the defect's charge, by about 1 eV for each unit.", "definitions": "A level is the Fermi level at which two relaxed charges are equal in energy, whatever barrier lies between them. A vertical level keeps the atoms of its first charge, and has no attraction between electron and hole. Each method's edges are its own highest filled and lowest empty levels of the same cell with nothing added. They can be tail states, and they and the film's own traps can lie on the miscoordinated atoms that a fast quench leaves. U is the level at which a charge gains an electron less that at which it loses one. It is given only at sites where every carrier is on or beside the defect, and the spin on the Mg changes in both steps with no bond between anions made or broken, so its mean needn't be the difference of the mean levels. A carrier counts as spread if under about half of it lies in a sphere of 15 atoms' volume. So small a cell can't hold a shallow, hydrogen-like state. A state with no unpaired electron is spin-restricted. Each method has its own state of each charge, which is the lowest that it found, except that one with a spread carrier has to be 0.7 eV lower to count, and one with a carrier trapped elsewhere 0.5 eV. Charges that weren't tried can be lower, as the film itself can trap further carriers. A bond is any contact within 0.45 Å of the covalent radii's sum that no third atom bridges at over 80°. Formation energies have the Fermi level at the method's own valence edge, and exchange atoms with hcp Mg and hcp Zn. They leave out what the glass itself gained, where undoing the defect shows a gain. If the Mg held all the change, its formal valence would be the charge plus 2. An atom's spin or share is that in its Voronoi cell.", "charges_tried": ["+1", "0", "−1"], "site": "1 of 6", "place_angstrom": [9.0, 4.88, 5.54], "bonds_of_the_Zn_that_was_there_in_r2scan": "O at 1.92, O at 2.00, O at 2.06, O at 2.15 Å", "the_host_cells_atoms_by_number_of_bonds_in_r2scan": {"O": {"2": 1, "3": 37, "4": 25}, "Sn": {"4": 1, "5": 3, "6": 17}, "Zn": {"4": 13, "5": 8}}, "structure_before_relaxing_made_from_the_r2scan_host": {"lattice_angstrom": [[10.799, 0.252, 0.291], [0.252, 10.941, -0.074], [0.291, -0.074, 10.643]], "positions_angstrom": {"O1": [6.51, 0.92, 1.59], "O2": [8.51, 8.46, 8.79], "O3": [3.35, 7.03, 10.05], "O4": [1.83, 7.25, 5.17], "O5": [8.7, 5.5, 8.69], "O6": [9.95, 6.02, 1.6], "O7": [6.91, 10.3, 9.82], "O8": [4.83, 1.74, 10.33], "O9": [7.88, 2.51, 9.58], "O10": [3.38, 1.54, 7.78], "O11": [5.25, 3.6, 7.55], "O12": [9.6, 1.03, 5.96], "O13": [0.93, 9.76, 4.57], "O14": [3.6, 4.59, 0.73], "O15": [1.62, 7.01, 1.68], "O16": [9.94, 3.93, 10.55], "O17": [7.92, 3.6, 6.75], "O18": [5.85, 6.64, 6.92], "O19": [7.98, 9.49, 5.99], "O20": [0.37, 5.46, 3.86], "O21": [3.72, 10.07, 10.21], "O22": [7.04, 3.66, 1.33], "O23": [10.04, 3.41, 4.67], "O24": [1.67, 1.72, 10.28], "O25": [6.2, 4.75, 9.78], "O26": [8.6, 6.66, 6.14], "O27": [9.25, 11.02, 8.39], "O28": [8.6, 8.75, 1.28], "O29": [1.96, 3.29, 6.01], "O30": [10.8, 5.48, 7.01], "O31": [9.49, 2.58, 2.19], "O32": [4.8, 1.53, 5.27], "O33": [3.15, 5.47, 6.84], "O34": [3.21, 10.28, 5.42], "O35": [1.3, 3.38, 1.96], "O36": [5.71, 9.14, 1.21], "O37": [1.4, 10.39, 7.95], "O38": [10.59, 8.8, 6.87], "O39": [5.91, 4.59, 4.98], "O40": [3.18, 5.03, 4.1], "O41": [9.2, 10.91, 3.46], "O42": [5.79, 10.15, 3.89], "O43": [6.98, 7.64, 3.64], "O44": [5.98, 7.48, 9.57], "O45": [0.38, 8.91, 0.02], "O46": [1.98, 4.32, 9.0], "O47": [11.11, 6.68, 9.24], "O48": [5.64, 9.64, 7.41], "O49": [2.97, 8.11, 7.64], "O50": [1.06, 10.74, 1.96], "O51": [4.67, 7.82, 4.86], "O52": [1.94, 1.51, 4.16], "O53": [9.42, 0.45, 0.53], "O54": [4.78, 3.0, 2.86], "O55": [8.41, 5.19, 3.49], "O56": [4.76, 6.61, 2.02], "O57": [3.22, 8.94, 2.57], "O58": [7.09, 2.25, 4.18], "O59": [9.94, 8.42, 3.5], "O60": [6.85, 1.24, 7.35], "O61": [3.83, 0.55, 2.27], "O62": [10.58, 2.77, 7.88], "O63": [7.37, 6.58, 0.84], "Sn64": [2.48, 10.59, 3.38], "Sn65": [10.82, 4.52, 8.84], "Sn66": [9.68, 7.17, 7.73], "Sn67": [8.8, 1.93, 7.72], "Sn68": [8.12, 4.8, 10.51], "Sn69": [9.74, 9.96, 5.19], "Sn70": [7.51, 10.16, 7.87], "Sn71": [2.51, 0.41, 9.1], "Sn72": [6.2, 2.79, 5.97], "Sn73": [8.1, 1.92, 0.8], "Sn74": [10.1, 9.98, 1.9], "Sn75": [10.3, 4.42, 2.87], "Sn76": [1.59, 5.22, 5.44], "Sn77": [5.09, 10.94, 0.46], "Sn78": [5.5, 1.13, 3.38], "Sn79": [1.82, 8.97, 6.3], "Sn80": [7.45, 8.41, 10.55], "Sn81": [4.7, 6.2, 0.04], "Sn82": [5.17, 8.38, 2.98], "Sn83": [8.53, 7.08, 2.59], "Sn84": [4.56, 5.96, 5.49], "Zn85": [5.11, 9.93, 5.66], "Zn86": [2.45, 8.61, 0.64], "Zn87": [6.69, 4.13, 3.25], "Zn88": [0.41, 2.14, 5.58], "Zn89": [4.82, 8.05, 8.12], "Zn90": [9.0, 1.83, 4.1], "Zn91": [2.35, 6.45, 8.49], "Zn92": [0.93, 7.38, 3.45], "Zn93": [10.67, 10.22, 9.44], "Zn94": [3.22, 3.55, 7.62], "Zn95": [0.45, 1.55, 1.29], "Zn96": [11.11, 7.16, 0.51], "Zn97": [2.97, 1.35, 5.91], "Zn98": [5.0, 3.22, 0.96], "Zn99": [6.78, 5.19, 7.82], "Zn100": [5.9, 2.32, 8.89], "Zn101": [7.08, 7.7, 5.61], "Zn102": [2.95, 5.79, 2.3], "Zn103": [2.87, 3.06, 3.32], "Zn104": [2.08, 3.57, 0.09], "Mg105": [9.0, 4.88, 5.54]}}, "gap_in_hse06_ev": 2.4, "gap_in_r2scan_ev": 1.2, "levels": [{"charges": "+1/0", "above_valence_edge_in_hse06_ev": 0.76, "below_conduction_edge_in_hse06_ev": 1.64, "above_valence_edge_in_r2scan_ev": -0.01, "notes_on_hse06": ["Here a carrier lies mainly on the film's atoms beyond the defect's first neighbours at charge +1, in a trap that the film has anyway or that the defect made."]}, {"charges": "0/−1", "above_valence_edge_in_hse06_ev": null, "below_conduction_edge_in_hse06_ev": null, "notes_on_hse06": ["Here there is no value, as a carrier is spread over the cell at charge −1."]}], "states_in_hse06": [{"charge": "+1", "unpaired_electrons": 1, "carriers": "some trapped elsewhere in the film", "lowest_of_the_charges_tried_at_fermi_levels": "below 0.76 eV", "formation_energy_in_r2scan_ev": -2.76, "correction_included_in_hse06_ev": 0.08, "bonds_of_the_added_Mg": "O at 1.94, O at 2.01, O at 2.14, O at 2.20, O at 2.24, O at 2.35 Å", "atoms_with_most_spin": [{"atom": "O15", "spin": 0.78, "from_the_added_atom_angstrom": 5.1, "bonds": "Zn at 1.96, Zn at 1.96, Zn at 2.27 Å"}, {"atom": "O57", "spin": 0.11, "from_the_added_atom_angstrom": 6.9, "bonds": "Sn at 2.01, Zn at 2.06, Sn at 2.13 Å"}], "other_minima": [{"uncorrected_energy_over_this_in_hse06_ev": 0.54, "unpaired_electrons": 1, "carriers": "on or beside the defect"}, {"uncorrected_energy_over_this_in_hse06_ev": 0.72, "unpaired_electrons": 1, "carriers": "on or beside the defect"}], "unpaired_electrons_tried_in_either_method": [1], "starts": {"HSE06": 3, "r²SCAN": 12}, "largest_force_ev_per_angstrom": 0.034, "relaxed_positions_of_atoms_that_moved_over_0.15_angstrom": {"O3": [3.07, 6.95, 10.24], "O4": [1.77, 7.19, 5.33], "O6": [10.22, 6.18, 1.74], "O15": [1.62, 7.03, 2.01], "O16": [9.93, 4.13, 10.6], "O20": [0.28, 5.4, 4.03], "O44": [5.82, 7.52, 9.62], "Zn85": [5.14, 10.11, 5.66], "Zn86": [2.44, 8.79, 0.56], "Zn89": [4.89, 8.05, 7.98], "Zn92": [0.74, 7.35, 3.72], "Mg105": [9.2, 4.93, 5.53]}}, {"charge": "0", "unpaired_electrons": 0, "lowest_of_the_charges_tried_at_fermi_levels": "above 0.76 eV", "formation_energy_in_r2scan_ev": -2.77, "bonds_of_the_added_Mg": "O at 1.95, O at 2.02, O at 2.14, O at 2.14, O at 2.25, O at 2.41 Å", "unpaired_electrons_tried_in_either_method": [0], "starts": {"HSE06": 1, "r²SCAN": 7}, "largest_force_ev_per_angstrom": 0.034, "relaxed_positions_of_atoms_that_moved_over_0.15_angstrom": {"O20": [0.26, 5.44, 3.97], "Mg105": [9.15, 4.94, 5.53]}}, {"charge": "−1", "unpaired_electrons": 1, "carriers": "some spread over the cell", "bonds_of_the_added_Mg": "O at 1.94, O at 2.02, O at 2.13, O at 2.14, O at 2.24, O at 2.41 Å", "atoms_with_most_spin": [{"atom": "Sn73", "spin": 0.03, "from_the_added_atom_angstrom": 5.7, "bonds": "O at 1.99, O at 2.03, O at 2.05, O at 2.06, O at 2.12 Å"}], "unpaired_electrons_tried_in_either_method": [1], "starts": {"HSE06": 2, "r²SCAN": 11}, "largest_force_ev_per_angstrom": 0.013, "relaxed_positions_of_atoms_that_moved_over_0.15_angstrom": {"O20": [0.26, 5.44, 3.96], "Mg105": [9.15, 4.93, 5.52]}}]}